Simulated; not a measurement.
{"material": "amorphous Zr₇₈Ti₂₂ oxide", "family": "amorphous high-κ oxides", "design": {"base": "Zr", "second": "Ti", "second_percent": 22, "third": null, "third_percent": 0, "fourth": null, "fourth_percent": 0, "nitrogen": 0}, "nominal_atomic_percent": {"O": 66.67, "Ti": 7.33, "Zr": 26.0}, "method": "One cell of this glass, which learned potentials quenched from the melt and DFT then relaxed. One cell's values scatter about the glass's. Springs kept the hot anions from pairing. So fast a quench leaves more disorder than a real glass has, and the composition may really crystallise or unmix. VASP then calculated the cells in r²SCAN+rVV10 at one k-point, without spin. A cell counts as relaxed if no force is over 0.15 eV/Å. A learned potential proposes how the ions follow a strain or a field, and directions in which it slides are pinned. That can leave one cell's modulus a fifth too high. The moduli are Voigt's averages, an upper bound. Neighbours are counted within 1.32 times the cation's usual distance to its three nearest anions, and their means are over the cations. The mean bond length averages each kind of bond's median. The formation energy is from the elements' crystals and molecules, whose runs had their own cutoff and k-meshes, with no correction. The electrons' responses are plain r²SCAN's. The spectrum is of independent electrons on a finer mesh, with the empty bands raised by HSE06's shift. Tauc's line is fitted where α is 30,000 to 200,000 per cm, and no gap is given where it ends well below the cells' lowest transitions. The index is at 633 nm, from ε∞ in a finite field, with that spectrum's dispersion.", "check_against_measurements": {"summary": "Against measurements on dense films and bulk glasses of oxides and oxynitrides, this method's mean error, and its root-mean-square error in a change, were: density 1% low and 5% (45 cases); Young's modulus 18% low and 21% (29 cases); index 1% high and 3% (34 cases); dielectric constant κ 3% low and 37% (76 cases); Tauc gap 13% low and 23% (31 cases, and 1 with no value). Over amorphous materials of all sorts, they were 1% high and 2% for 50 bond lengths, and 1% high and 13% for 53 coordination numbers. No formation energy or thermal conductivity was compared.", "properties": {"density": {"bar": "met", "least_change_taken_as_resolved": "12%"}, "Young's modulus": {"bar": "missed, with an error in a change of 21% (23% among films), against a bar of 11% and 64% for predicting no change", "least_change_taken_as_resolved": "26%"}, "refractive index": {"bar": "missed, with an error in a change of 4.1% among films, against a bar of 3.5% and 19% for predicting no change", "least_change_taken_as_resolved": "7%"}, "dielectric constant κ": {"bar": "missed, with an error in a change of 37% (45% among films), against a bar of 15% and 90% for predicting no change", "least_change_taken_as_resolved": "57%"}, "Tauc gap": {"bar": "missed, with an error in a change of 23%, against a bar of 9% and 39% for predicting no change", "least_change_taken_as_resolved": "26%"}, "mean bond length": {"bar": "missed, with an error in a change of 2.7% among films, against a bar of 2% and 22% for predicting no change", "least_change_taken_as_resolved": "4%"}, "mean coordination number": {"bar": "missed, with an error in a change of 13% (15% among films), against a bar of 10% and 69% for predicting no change", "least_change_taken_as_resolved": "17%"}}}, "known_limit": "In the comparison with measurements, five of nine films with much La or Zr had a calculated κ of 1.6 to 1.8 times the measured one, though two of LaLuO₃ had a third too little. So a rise in κ that comes from adding either may not be real.", "atoms_in_the_cell": {"O": 68, "Ti": 8, "Zr": 26}, "density_g_per_cm3": 5.418, "youngs_modulus_gpa": 180.633, "mean_coordination": 6.588, "mean_bond_length_angstrom": 2.102, "formation_energy_ev_per_atom": -3.612, "static_dielectric_constant": 27.338, "refractive_index": 2.296, "tauc_gap_ev": 4.533, "bulk_modulus_gpa": 166.107, "shear_modulus_gpa": 68.486, "electronic_dielectric_constant": 5.057, "hse06_gap_between_levels_at_gamma_ev": 4.33, "failures": [], "structure_from_the_learned_potential": {"cubic_cell_side_angstrom": 10.565, "positions_angstrom": {"O": [[5.877, 4.494, 8.195], [1.16, 2.954, 1.21], [0.611, 3.336, 3.874], [6.588, 1.228, 1.091], [3.751, 8.204, 2.646], [7.512, 6.371, 4.469], [5.478, 6.143, 10.435], [1.119, 9.5, 5.182], [4.286, 0.271, 2.013], [10.251, 5.413, 10.538], [1.077, 2.804, 6.561], [9.361, 4.734, 2.534], [7.926, 6.021, 7.391], [5.026, 10.246, 7.214], [2.202, 6.979, 0.485], [10.295, 8.093, 10.094], [9.41, 2.011, 0.439], [2.929, 1.53, 9.783], [3.133, 4.715, 7.455], [3.078, 8.215, 6.92], [0.033, 1.042, 8.159], [8.541, 2.352, 6.311], [4.655, 8.093, 9.084], [1.123, 5.464, 5.834], [3.801, 1.735, 4.272], [1.049, 6.354, 8.165], [0.558, 10.447, 10.396], [7.006, 5.742, 2.14], [9.769, 4.356, 7.932], [8.038, 10.01, 9.921], [1.175, 9.432, 7.827], [4.099, 2.778, 1.802], [1.568, 3.647, 9.202], [1.851, 7.17, 4.254], [7.429, 4.053, 0.256], [7.401, 2.019, 8.678], [2.734, 0.644, 6.927], [8.896, 9.367, 4.883], [10.354, 1.046, 5.128], [2.872, 9.296, 10.447], [8.003, 6.783, 9.933], [7.045, 0.086, 3.266], [6.584, 4.103, 5.603], [4.063, 9.836, 4.898], [5.291, 2.736, 10.151], [10.024, 7.209, 4.965], [6.16, 1.25, 5.258], [5.122, 0.052, 9.691], [9.699, 8.003, 7.428], [10.483, 6.98, 2.34], [8.649, 2.314, 3.693], [8.297, 8.123, 2.368], [4.708, 6.708, 4.602], [6.017, 8.557, 1.372], [3.548, 4.584, 10.484], [6.509, 8.573, 4.828], [1.972, 5.08, 2.513], [9.519, 10.489, 2.379], [3.497, 4.481, 4.402], [6.778, 8.408, 7.49], [4.488, 2.624, 6.942], [8.412, 10.426, 7.197], [1.618, 1.127, 2.954], [1.289, 9.179, 2.243], [6.217, 3.425, 2.857], [9.324, 4.566, 5.149], [4.533, 6.031, 2.07], [5.17, 6.498, 6.913]], "Ti": [[7.583, 2.343, 10.47], [4.41, 1.096, 5.947], [0.997, 0.427, 6.537], [1.222, 8.654, 0.495], [10.17, 2.911, 5.509], [3.271, 6.349, 3.478], [1.224, 4.584, 7.418], [4.448, 1.196, 0.33]], "Zr": [[4.703, 4.742, 6.067], [7.645, 9.881, 1.491], [4.251, 7.665, 0.549], [0.259, 5.535, 3.88], [7.699, 3.871, 7.336], [1.154, 7.658, 6.373], [2.906, 10.016, 3.309], [10.237, 8.73, 3.474], [8.825, 6.295, 1.251], [9.613, 6.291, 8.726], [8.144, 7.699, 5.893], [6.161, 7.385, 3.136], [2.572, 3.029, 3.121], [9.855, 9.706, 8.779], [8.191, 0.667, 5.056], [5.455, 4.42, 1.053], [10.26, 1.856, 2.473], [7.738, 4.427, 3.788], [3.328, 9.63, 8.463], [4.993, 8.363, 6.121], [5.622, 1.528, 3.139], [6.801, 10.461, 8.331], [1.614, 4.975, 0.443], [0.732, 1.857, 9.936], [6.239, 6.604, 8.66], [3.764, 3.365, 8.867]]}}, "structure_relaxed_by_dft": {"cubic_cell_side_angstrom": 10.56, "positions_angstrom": {"O": [[5.855, 4.487, 8.217], [1.164, 2.959, 1.204], [0.615, 3.332, 3.884], [6.591, 1.219, 1.101], [3.737, 8.205, 2.651], [7.499, 6.359, 4.476], [5.482, 6.151, 10.433], [1.145, 9.505, 5.154], [4.262, 0.268, 2.015], [10.245, 5.4, 10.526], [1.09, 2.825, 6.557], [9.357, 4.699, 2.534], [7.923, 6.009, 7.387], [5.017, 10.248, 7.218], [2.208, 6.978, 0.487], [10.297, 8.084, 10.069], [9.402, 2.014, 0.431], [2.935, 1.521, 9.764], [3.143, 4.725, 7.449], [3.068, 8.205, 6.909], [0.05, 1.052, 8.151], [8.537, 2.353, 6.315], [4.65, 8.093, 9.061], [1.133, 5.474, 5.833], [3.785, 1.736, 4.276], [1.059, 6.348, 8.176], [0.559, 10.441, 10.385], [7.0, 5.726, 2.145], [9.77, 4.35, 7.931], [8.039, 10.006, 9.922], [1.166, 9.429, 7.803], [4.102, 2.766, 1.797], [1.585, 3.65, 9.192], [1.84, 7.174, 4.248], [7.436, 4.057, 0.258], [7.382, 2.023, 8.67], [2.734, 0.647, 6.92], [8.902, 9.363, 4.893], [10.346, 1.054, 5.142], [2.871, 9.291, 10.443], [8.001, 6.771, 9.934], [7.035, 0.077, 3.276], [6.578, 4.103, 5.611], [4.068, 9.838, 4.897], [5.309, 2.723, 10.158], [10.011, 7.197, 4.951], [6.154, 1.247, 5.262], [5.118, 0.034, 9.694], [9.698, 7.996, 7.416], [10.474, 6.957, 2.327], [8.635, 2.311, 3.696], [8.29, 8.112, 2.374], [4.694, 6.71, 4.6], [6.012, 8.56, 1.376], [3.558, 4.582, 10.487], [6.508, 8.569, 4.834], [1.971, 5.085, 2.509], [9.511, 10.49, 2.379], [3.504, 4.487, 4.379], [6.785, 8.41, 7.5], [4.484, 2.63, 6.935], [8.419, 10.421, 7.208], [1.599, 1.131, 2.955], [1.277, 9.169, 2.238], [6.209, 3.411, 2.861], [9.321, 4.561, 5.154], [4.543, 6.05, 2.073], [5.187, 6.495, 6.9]], "Ti": [[7.572, 2.342, 10.466], [4.412, 1.102, 5.943], [1.001, 0.426, 6.526], [1.218, 8.653, 0.488], [10.173, 2.917, 5.524], [3.26, 6.368, 3.457], [1.238, 4.596, 7.425], [4.443, 1.186, 0.335]], "Zr": [[4.693, 4.754, 6.045], [7.641, 9.876, 1.494], [4.255, 7.676, 0.551], [0.258, 5.521, 3.879], [7.694, 3.859, 7.345], [1.156, 7.652, 6.359], [2.868, 10.011, 3.335], [10.211, 8.709, 3.456], [8.816, 6.257, 1.247], [9.606, 6.292, 8.721], [8.144, 7.691, 5.896], [6.162, 7.377, 3.15], [2.569, 3.033, 3.109], [9.85, 9.706, 8.764], [8.185, 0.666, 5.049], [5.459, 4.431, 1.054], [10.247, 1.875, 2.466], [7.722, 4.413, 3.796], [3.327, 9.633, 8.462], [4.988, 8.364, 6.13], [5.605, 1.517, 3.136], [6.795, 10.45, 8.337], [1.62, 4.979, 0.43], [0.747, 1.856, 9.922], [6.234, 6.607, 8.655], [3.804, 3.378, 8.857]]}}, "run_times": ["melt and quench on the learned potential PET-MAD-S 1.6 (with VASP's single points, to correct its pressure), 6 runs (99 to 102 atoms): 4,919 to 7,492 s each on 4 vCPUs (AMD EPYC, Intel Xeon).", "r²SCAN+rVV10 relaxation in VASP, 6 runs (99 to 102 atoms): 416 to 1,902 s each on 16 vCPUs (AMD EPYC, Intel Xeon).", "r²SCAN response to a field in VASP, 4 runs (99 to 102 atoms): 1,101 to 2,874 s each on 16 vCPUs (AMD EPYC, Intel Xeon).", "r²SCAN+rVV10 force constants in VASP, 4 runs (99 to 102 atoms): 539 to 2,205 s each on 16 vCPUs (AMD EPYC, Intel Xeon).", "r²SCAN+rVV10 elastic constants in VASP, 6 runs (99 to 102 atoms): 1,248 to 4,019 s each on 16 vCPUs (AMD EPYC, Intel Xeon).", "HSE06 levels in VASP, 4 runs (99 to 102 atoms): 237 to 352 s each on 16 vCPUs (AMD EPYC, Intel Xeon).", "r²SCAN optical spectrum in VASP, 4 runs (99 to 102 atoms): 729 to 1,103 s each on 16 vCPUs (AMD EPYC, Intel Xeon)."]}